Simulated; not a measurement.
{"material": "amorphous Si₀.₇Al₀.₃O₁.₁₃N₀.₄₈ on GaN", "family": "amorphous insulators on GaN and silicon carbide", "design": {"channel": "GaN", "host": "Si", "guest": "Al", "share": 0.3, "nitrogen": 0.3}, "what": "one cell of amorphous Si₀.₇Al₀.₃O₁.₁₃N₀.₄₈", "formula": "Al14N22O54Si33", "method": "Quenched from the melt with the learned potential PET-MAD, which also gave the vibrations, and relaxed with its cell in r²SCAN (our DFT code). The gap with vibrations is from one snapshot, so its difference from the gap at rest is noisy. A gap is at Γ. It passes over one filled level for every 20 anions, and up to as many empty ones that are spread over fewer than ten atoms. The optical permittivity is from r²SCAN in VASP.", "check_against_measurements": {"summary": "Barriers for holes were compared with 18 photoemission values from three groups, mostly of simple oxides on GaN. A change of insulator within one group's values was 0.63 eV off, against 1.03 eV for predicting no change, but among the metal oxides alone it was hardly better than predicting no change. Barriers for electrons failed the same check (1.6 eV off, no better than no change), and oxynitrides, the interface's own dipole and the other properties are unchecked.", "properties": {"barrier for holes": {"bar": "missed, with an error in a change of 0.63 eV, where 0.5 was allowed and predicting no change gives 1.03", "least_change_taken_as_resolved": "0.65 eV"}}, "failed": {"barrier for electrons": "an error in a change of 1.63 eV, against a bar of 0.50 and 1.60 for predicting no change"}}, "known_limit": "Against 12 measured cases on GaN and SiC, ten of this method's conduction edges were within about 0.8 eV, as often high as low. MgO's was about 3 eV too low, and that of an oxide of Al and Ti 1.5 eV too high. So a change in the barrier for electrons between insulators was no better than predicting none.", "caveats": ["By our own rule, a cell is partly crystallised if its cations' strongest Bragg peak is over half a perfect crystal's. Glassy ones have 0.15 to 0.4 of it, and some lie between.", "The hybrid's gaps of these glasses can miss those of real films by about 2 eV either way. Silica's is 9.9 eV against a measured 8.9 (Afanas'ev and Stesmans, 2000), and MgO's barriers on GaN are 2.3 eV for holes and 0.1 for electrons, against a measured 1.2 and 2.8 (Supardan and colleagues, 2019)."], "quench_ps": 13.8, "partly_crystallised": false, "density_g_cm3": 2.361, "optical_permittivity_zz": 2.562, "gap_ev": {"r2scan": 3.865, "hse06": 4.801, "dielectric_dependent_pbe0": 6.827, "dielectric_dependent_pbe0_with_vibrations": 6.623}, "cations": {"Al": {"anions_around": 4.071, "median_bond_angstrom": 1.827}, "Si": {"anions_around": 3.97, "median_bond_angstrom": 1.658}}, "largest_force_left_ev_angstrom": 0.047, "structure_from_learned_potential": {"lattice_angstrom": [[12.053, 0.0, 0.0], [0.0, 12.053, 0.0], [0.0, 0.0, 12.053]], "sites_fractional": [["Si", 0.5606, 0.6896, 0.3236], ["O", 0.5756, 0.4398, 0.9638], ["O", 0.9857, 0.7944, 0.5463], ["N", 0.5259, 0.1173, 0.1431], ["Si", 0.1268, 0.4887, 0.9346], ["Al", 0.1321, 0.8835, 0.9776], ["O", 0.918, 0.1723, 0.0344], ["Si", 0.6874, 0.3413, 0.7046], ["Si", 0.4865, 0.342, 0.9738], ["Si", 0.8751, 0.8701, 0.0244], ["Si", 0.4657, 0.2314, 0.1921], ["O", 0.5561, 0.3372, 0.7104], ["O", 0.7451, 0.3889, 0.8118], ["O", 0.523, 0.7402, 0.4393], ["O", 0.3396, 0.2868, 0.6367], ["Si", 0.5372, 0.7054, 0.6888], ["Si", 0.5453, 0.106, 0.0037], ["N", 0.2793, 0.6343, 0.4468], ["Al", 0.3226, 0.5747, 0.3219], ["Si", 0.8113, 0.3297, 0.5383], ["N", 0.9961, 0.9384, 0.9814], ["Si", 0.78, 0.2087, 0.304], ["O", 0.7318, 0.224, 0.1613], ["N", 0.7338, 0.078, 0.3081], ["N", 0.0212, 0.211, 0.4403], ["O", 0.2981, 0.0656, 0.5954], ["O", 0.3157, 0.427, 0.2873], ["O", 0.6907, 0.6636, 0.3165], ["O", 0.5745, 0.6951, 0.8312], ["N", 0.9062, 0.2556, 0.2416], ["O", 0.3693, 0.4815, 0.6934], ["N", 0.5915, 0.5934, 0.6246], ["O", 0.0877, 0.6676, 0.1999], ["Si", 0.3174, 0.3643, 0.524], ["O", 0.509, 0.7626, 0.2194], ["O", 0.057, 0.5976, 0.4633], ["O", 0.7706, 0.293, 0.4122], ["N", 0.4011, 0.685, 0.6623], ["O", 0.1189, 0.2111, 0.6173], ["Al", 0.1903, 0.1712, 0.1455], ["Si", 0.4615, 0.927, 0.8521], ["N", 0.7772, 0.8376, 0.9259], ["N", 0.8261, 0.3866, 0.0398], ["Si", 0.5251, 0.8562, 0.5124], ["Si", 0.8851, 0.5135, 0.0301], ["Si", 0.9508, 0.6802, 0.2005], ["O", 0.2354, 0.9649, 0.9333], ["Al", 0.7153, 0.4332, 0.9414], ["Al", 0.4716, 0.4233, 0.3406], ["Si", 0.448, 0.6563, 0.163], ["O", 0.7877, 0.6397, 0.5097], ["O", 0.4915, 0.6431, 0.0399], ["O", 0.5709, 0.9603, 0.4504], ["N", 0.1402, 0.2773, 0.2467], ["O", 0.5804, 0.8207, 0.6317], ["Al", 0.0685, 0.3313, 0.5367], ["O", 0.4473, 0.3313, 0.1022], ["O", 0.7762, 0.6394, 0.7322], ["Si", 0.7862, 0.7194, 0.3986], ["Al", 0.2872, 0.5915, 0.7531], ["O", 0.8531, 0.9804, 0.1127], ["N", 0.9149, 0.7075, 0.3343], ["O", 0.4324, 0.8245, 0.9333], ["O", 0.1481, 0.3544, 0.9366], ["Al", 0.6817, 0.0734, 0.1587], ["Al", 0.7139, 0.985, 0.4308], ["O", 0.9104, 0.7675, 0.1057], ["Si", 0.0232, 0.2414, 0.3097], ["Si", 0.8527, 0.2678, 0.1062], ["N", 0.3754, 0.3518, 0.8888], ["O", 0.9342, 0.3787, 0.5512], ["O", 0.996, 0.5179, 0.9563], ["O", 0.9358, 0.1155, 0.6433], ["Si", 0.2576, 0.2781, 0.9149], ["O", 0.2922, 0.2655, 0.4318], ["Si", 0.2901, 0.0836, 0.9223], ["O", 0.7806, 0.5765, 0.9567], ["Si", 0.7296, 0.5841, 0.6184], ["Al", 0.251, 0.175, 0.6703], ["N", 0.6621, 0.0301, 0.0048], ["Si", 0.9677, 0.0497, 0.0689], ["Si", 0.1764, 0.5655, 0.5183], ["O", 0.5891, 0.9288, 0.8253], ["O", 0.187, 0.5396, 0.0467], ["Si", 0.0296, 0.1233, 0.5522], ["O", 0.381, 0.9342, 0.7466], ["Al", 0.2935, 0.7355, 0.5667], ["Al", 0.4192, 0.3571, 0.7441], ["O", 0.5509, 0.2253, 0.942], ["Al", 0.7445, 0.6958, 0.8632], ["N", 0.267, 0.1804, 0.021], ["Si", 0.1852, 0.6569, 0.1079], ["O", 0.3314, 0.2058, 0.2316], ["O", 0.7642, 0.0362, 0.5527], ["N", 0.48, 0.572, 0.2809], ["O", 0.758, 0.8458, 0.4155], ["Si", 0.0172, 0.7227, 0.4327], ["O", 0.3591, 0.6269, 0.8755], ["O", 0.902, 0.5642, 0.153], ["Si", 0.2649, 0.3007, 0.3066], ["O", 0.7363, 0.4395, 0.5988], ["O", 0.1961, 0.6298, 0.6359], ["O", 0.1693, 0.5388, 0.8229], ["N", 0.7709, 0.0512, 0.7883], ["Si", 0.7991, 0.1007, 0.6637], ["N", 0.4299, 0.4403, 0.4834], ["O", 0.3905, 0.8717, 0.5332], ["N", 0.7584, 0.2416, 0.6363], ["Al", 0.4519, 0.5471, 0.5892], ["O", 0.3074, 0.651, 0.1831], ["O", 0.0793, 0.0747, 0.143], ["Si", 0.461, 0.6939, 0.9177], ["O", 0.4321, 0.0434, 0.9287], ["O", 0.1177, 0.8125, 0.4046], ["O", 0.0725, 0.0052, 0.5118], ["Si", 0.0971, 0.8747, 0.5286], ["O", 0.1812, 0.7621, 0.0291], ["Si", 0.3148, 0.9403, 0.6271], ["Si", 0.7105, 0.9703, 0.879], ["N", 0.2042, 0.8559, 0.6159], ["O", 0.5194, 0.2966, 0.2969], ["N", 0.256, 0.1699, 0.8176], ["N", 0.1865, 0.4252, 0.5257]]}, "structure_after_r2scan": {"lattice_angstrom": [[12.104, 0.01, -0.089], [0.01, 12.067, 0.06], [-0.089, 0.06, 11.929]], "sites_fractional": [["Si", 0.5605, 0.6905, 0.3216], ["O", 0.5749, 0.4383, 0.9633], ["O", 0.9867, 0.7948, 0.5491], ["N", 0.5262, 0.1158, 0.1474], ["Si", 0.1274, 0.4839, 0.937], ["Al", 0.1305, 0.8823, 0.9759], ["O", 0.9142, 0.1716, 0.0315], ["Si", 0.6867, 0.3424, 0.7024], ["Si", 0.4865, 0.3405, 0.9758], ["Si", 0.8765, 0.8716, 0.0251], ["Si", 0.4657, 0.229, 0.1966], ["O", 0.5557, 0.3365, 0.7081], ["O", 0.7429, 0.3941, 0.8096], ["O", 0.5238, 0.7414, 0.4374], ["O", 0.3387, 0.2868, 0.6368], ["Si", 0.5388, 0.7047, 0.6871], ["Si", 0.5436, 0.1044, 0.007], ["N", 0.2739, 0.637, 0.4449], ["Al", 0.3247, 0.5729, 0.3259], ["Si", 0.8115, 0.3308, 0.5375], ["N", 0.9966, 0.9404, 0.9824], ["Si", 0.7818, 0.2093, 0.3026], ["O", 0.7311, 0.2245, 0.1598], ["N", 0.7375, 0.0788, 0.3099], ["N", 0.0215, 0.2116, 0.4378], ["O", 0.2978, 0.066, 0.5927], ["O", 0.3172, 0.4272, 0.2834], ["O", 0.6901, 0.6665, 0.3127], ["O", 0.5751, 0.6947, 0.8314], ["N", 0.9063, 0.2567, 0.2392], ["O", 0.3703, 0.4804, 0.6957], ["N", 0.593, 0.5918, 0.6256], ["O", 0.0886, 0.666, 0.2025], ["Si", 0.3151, 0.3664, 0.5241], ["O", 0.506, 0.7633, 0.2162], ["O", 0.0537, 0.5992, 0.4663], ["O", 0.7715, 0.2957, 0.4091], ["N", 0.4038, 0.6827, 0.66], ["O", 0.118, 0.2113, 0.6181], ["Al", 0.1911, 0.1701, 0.1463], ["Si", 0.4639, 0.9279, 0.8521], ["N", 0.7772, 0.8404, 0.9263], ["N", 0.8253, 0.3873, 0.038], ["Si", 0.5258, 0.8572, 0.5101], ["Si", 0.8865, 0.5123, 0.0289], ["Si", 0.9524, 0.6786, 0.2003], ["O", 0.2354, 0.9609, 0.9314], ["Al", 0.7138, 0.4366, 0.9404], ["Al", 0.4728, 0.4222, 0.3414], ["Si", 0.4458, 0.6553, 0.1622], ["O", 0.7872, 0.64, 0.5084], ["O", 0.4918, 0.6393, 0.04], ["O", 0.5717, 0.9606, 0.4465], ["N", 0.1406, 0.2794, 0.2432], ["O", 0.5824, 0.8201, 0.6306], ["Al", 0.0677, 0.3319, 0.5358], ["O", 0.4489, 0.3302, 0.1053], ["O", 0.7772, 0.6415, 0.7325], ["Si", 0.7856, 0.7209, 0.3965], ["Al", 0.2876, 0.5884, 0.7545], ["O", 0.8548, 0.9803, 0.1145], ["N", 0.9132, 0.7081, 0.3333], ["O", 0.4391, 0.8253, 0.9356], ["O", 0.1496, 0.3496, 0.9432], ["Al", 0.6824, 0.0729, 0.1607], ["Al", 0.7143, 0.9856, 0.4326], ["O", 0.9125, 0.7657, 0.1035], ["Si", 0.0249, 0.2408, 0.3053], ["Si", 0.8509, 0.2669, 0.1029], ["N", 0.3745, 0.3495, 0.89], ["O", 0.9342, 0.3786, 0.5506], ["O", 0.9967, 0.5143, 0.9549], ["O", 0.9342, 0.1173, 0.6418], ["Si", 0.2587, 0.2745, 0.9168], ["O", 0.2892, 0.2681, 0.4319], ["Si", 0.2897, 0.0797, 0.9224], ["O", 0.7816, 0.5784, 0.9568], ["Si", 0.7301, 0.5848, 0.6184], ["Al", 0.2512, 0.1742, 0.6684], ["N", 0.6597, 0.0288, 0.0078], ["Si", 0.9667, 0.0505, 0.069], ["Si", 0.1747, 0.5674, 0.5187], ["O", 0.5898, 0.9338, 0.8227], ["O", 0.1857, 0.5368, 0.0503], ["Si", 0.0282, 0.1244, 0.5519], ["O", 0.382, 0.9333, 0.7457], ["Al", 0.2945, 0.7345, 0.5657], ["Al", 0.42, 0.3543, 0.7449], ["O", 0.5491, 0.2237, 0.9441], ["Al", 0.7464, 0.6992, 0.8635], ["N", 0.2695, 0.1743, 0.0228], ["Si", 0.1838, 0.6551, 0.1089], ["O", 0.3314, 0.2054, 0.2335], ["O", 0.7596, 0.0358, 0.5577], ["N", 0.4809, 0.5719, 0.2813], ["O", 0.7584, 0.8469, 0.4152], ["Si", 0.0147, 0.7242, 0.4338], ["O", 0.3569, 0.6334, 0.8755], ["O", 0.9056, 0.5617, 0.1532], ["Si", 0.265, 0.3023, 0.3041], ["O", 0.7365, 0.4404, 0.5956], ["O", 0.1975, 0.6305, 0.6374], ["O", 0.1727, 0.531, 0.8242], ["N", 0.7744, 0.0558, 0.7943], ["Si", 0.7987, 0.1022, 0.667], ["N", 0.4252, 0.4439, 0.4822], ["O", 0.3925, 0.8735, 0.5312], ["N", 0.7586, 0.2433, 0.6363], ["Al", 0.4533, 0.5453, 0.592], ["O", 0.3072, 0.6514, 0.1827], ["O", 0.0762, 0.0797, 0.1468], ["Si", 0.4625, 0.6946, 0.9173], ["O", 0.4318, 0.0416, 0.9296], ["O", 0.1123, 0.8154, 0.4025], ["O", 0.0698, 0.0056, 0.5136], ["Si", 0.0966, 0.8754, 0.5282], ["O", 0.177, 0.7588, 0.0263], ["Si", 0.3163, 0.9405, 0.624], ["Si", 0.7104, 0.9734, 0.881], ["N", 0.2071, 0.8556, 0.612], ["O", 0.5194, 0.2943, 0.3025], ["N", 0.2562, 0.1681, 0.8173], ["N", 0.1848, 0.4267, 0.5258]]}, "run_times": ["r²SCAN and HSE06 on the channel's crystal in our DFT code (4 atoms): 11 s on 16 vCPUs (Intel Xeon).", "melt, quench and vibrations of the glass with PET-MAD, 6 runs (123 atoms): 1,750 to 4,519 s each on 4 vCPUs (AMD EPYC, Intel Xeon).", "r²SCAN relaxation of the glass in our DFT code, 6 runs (123 atoms): 92 to 178 s each on 16 vCPUs (AMD EPYC, Intel Xeon).", "levels of the glass in our DFT code, once with HSE06 and twice with dielectric-dependent PBE0, 6 runs (123 atoms): 161 to 270 s each on 16 vCPUs (AMD EPYC, Intel Xeon).", "melt and quench of the insulator on the channel with PET-MAD, 10 runs (306 atoms): 695 to 3,487 s each on 16 vCPUs (AMD EPYC, Intel Xeon).", "r²SCAN relaxation of the stack in our DFT code, 10 runs (396 atoms): 318 to 1,191 s each on 16 vCPUs (AMD EPYC, Intel Xeon)."]}